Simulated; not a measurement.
{"formula": "Er4Os7Ge6", "space_group": "Im-3m", "property": "relaxed structure and formation energy", "method": {"name": "r²SCAN", "program": "our DFT code", "known_error": "On compounds of trivalent lanthanides with 4f in the core in our tests, it missed measured volumes by 1.5% and five formation enthalpies by 0.1 eV per atom on average. Its competing phases and elements may have used any of our builds. Put on one zero, their energies agreed within 0.13 meV per atom in nine of ten, but about one magnetic run in fifty ended in another state."}, "notes": ["A learned potential took the relaxation's first steps, and DFT finished it. No distortion of lower symmetry was looked for, except any that an order of spins or orbitals brings, so the crystal may be unstable against one.", "The values with spin–orbit coupling rest on a further run, with no atom moved. All the others leave it out. In our tests on six compounds, our DFT code and VASP differed by 0.01 eV per atom on average in the coupling's effect on the formation energy. The coupling's change in the states at the Fermi level is from a coarse mesh of k-points, which in our tests left it up to 0.06 per eV per atom off.", "The hull is built from a list of measured and predicted phases of these elements, in the same method. Most of those were relaxed by a learned potential and then loosely by DFT, which in a few left the potential's cell as it was.", "The states at the Fermi level are averaged over about 0.1 eV.", "A label such as Os1 counts that element's sites, in the structure's order.", "The formation energy is relative to hcp Er (taken without spin, though weak 5d moments would lower that metal by about 20 meV per atom in r²SCAN with 4f frozen), hcp Os and diamond Ge.", "Our list of phases has no other structure of this formula, so none was compared.", "Er is calculated as trivalent, with its 4f electrons held in the core, so their moment and levels are left out. Its PAW file is pslibrary's, regenerated with an added f projector that was set by agreement with VASP.", "Holding 4f in the core leaves false steps in formation energy from one lanthanide to the next. The energy above the hull mostly cancels these steps. A frozen 4f shell overstates the lanthanides' contraction.", "Its values with spin–orbit coupling are our DFT code's without it, plus the changes that VASP finds in r²SCAN, since our DFT code can't add it with our PAW files that hold 4f electrons in the core."], "caution": "Some of these results are doubtful; see the notes after them.", "values": {"formation_energy_eV_per_atom": -0.492, "energy_above_hull_meV_per_atom": 16, "band_gap_eV": 0.0, "states_at_fermi_level_per_eV_per_atom": 0.88, "unenhanced_sommerfeld_coefficient_mJ_per_K2_per_mol_of_atoms": 2.06, "density_g_per_cm3": 14.22, "volume_Å3_per_atom": 16.74, "magnetic_order_without_4f_moments": "none", "formation_energy_with_spin_orbit_eV_per_atom": -0.514, "band_gap_with_spin_orbit_eV": 0.0, "states_at_fermi_level_with_spin_orbit_per_eV_per_atom": 0.68, "dimensions_of_bonding": 3, "is_polar": false, "nearest_neighbours_Å": {"Os–Ge": 2.58, "Er–Os": 2.93}, "neighbours": {"Er": "6 Os at 2.93 Å and 6 Ge at 2.97 Å [distorted cuboctahedron]", "Os1": "6 Ge at 2.58 Å [octahedron]", "Os2": "4 Ge at 2.59 Å, 4 Os at 2.93 Å and 4 Er at 2.93 Å", "Ge": "5 Os (1 at 2.58 and 4 at 2.59 Å) and 4 Er at 2.97 Å"}, "shortest_distances_of_other_pairs_Å": {"Ge–Ge": 3.12}, "lowest_mixture_of_other_formulas": [{"formula": "Er3Os2Ge4", "space_group": "C2/m", "share_of_atoms": 0.529, "formation_energy_eV_per_atom": -0.701, "structure_is_from": "Alexandria"}, {"formula": "ErOsGe2", "space_group": "Pbam", "share_of_atoms": 0.235, "formation_energy_eV_per_atom": -0.583, "structure_is_from": "the Materials Project"}, {"formula": "Os", "share_of_atoms": 0.235}], "energy_above_that_mixture_meV_per_atom": 16}, "structure": {"cell": {"a": 8.288}, "sites": [["Er", "8c", 0.25, 0.25, 0.25], ["Os", "2a", 0, 0, 0], ["Os", "12d", 0.25, 0, 0.5], ["Ge", "12e", 0.3115, 0, 0]], "relaxed_in": "r²SCAN", "before_relaxation": {"source": "a calculated one from the Materials Project", "space_group": "Im-3m", "cell": {"a": 8.294}, "sites": [["Er", "8c", 0.25, 0.25, 0.25], ["Os", "2a", 0, 0, 0], ["Os", "12d", 0.25, 0, 0.5], ["Ge", "12e", 0.3114, 0, 0]]}}, "notes_on_the_results": {"notes": ["The relaxed crystal is itself among the listed phases, one from the Materials Project, and the Materials Project or the COD lists a sample in its space group.", "No lower state came from starting with parallel or opposed spins. The first, coarse run had moments, which died in the relaxation.", "Spin–orbit coupling's change in the states at the Fermi level is so large that it may come from a sharp peak in the density of states, and is then unreliable."]}, "run_times": {"relaxation_and_ground_state": ["The learned potential PET-OMat, first guess at the structure, which DFT may not use (17 atoms): 8 s on 4 vCPUs (AMD EPYC).", "Our DFT code, r²SCAN single point, 13 runs (17 atoms): from 12 s (5×5×5 k-mesh, light settings) to 43 s (5×5×5 k-mesh, spin-polarised, light settings) on 4 vCPUs (AMD EPYC), summing to 5.5 min.", "Our DFT code, r²SCAN single point, 5 runs (spin-polarised, light settings): from 15 s (34 atoms, 54 k-points) to 27 s (17 atoms, 5×5×5 k-mesh) on 16 vCPUs (AMD EPYC), summing to 1.7 min.", "Our DFT code, r²SCAN relaxation, 2 runs (17 atoms, 6×6×6 k-mesh, spin-polarised, 5 steps): 24 to 25 s each on 16 vCPUs (AMD EPYC).", "Our DFT code, r²SCAN single point with band energies (17 atoms, 6×6×6 k-mesh, bands at 47 k-points): 11 s on 16 vCPUs (AMD EPYC)."]}}